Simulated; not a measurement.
{"property": "formation energy and charge levels of a defect in a 2D semiconductor or insulator", "host": "monolayer InSe (GaSe type)", "formula": "InSe", "defect": "O on a site of Se beside O on a site of Se in the same plane of atoms", "symbol": "O_Se–O_Se", "series": ["Atoms on a site of Se, beside another of the same in the same plane of atoms, in monolayer InSe, with what is put in changing", "Monolayers with O on the site of an anion beside O on the site of an anion in the same plane of atoms, with the host changing"], "method": "Plane-wave PAW DFT in our DFT code, on a free-standing monolayer that repeats only in its plane, with no symmetry and no vibrations. r²SCAN+rVV10 made 75 rough relaxations in a cell of 36 sites at one k-point, from different sites, remade bonds, random moves and net spins, and from the lowest neutral shapes among 120 relaxations in a learned potential. The search had no starts from the learned potential PET-MAD. In 3,051 other cases its starts gave a neutral form over 0.1 eV (4% of a typical gap) below the other first starts' in 1.0%, and such a form of another defect in 2.4%. That test covered only neutral states. r²SCAN+rVV10 relaxed the lowest few at each charge in the main cell of 144 sites at Γ, and HSE06, which has no dispersion here, relaxed the lowest few of those, and each charge's shape at the next. r²SCAN+rVV10 also tried HSE06's lowest. rev-vdW-DF2 relaxed only r²SCAN+rVV10's lowest, or failing that HSE06's. Each of these three functionals has its own lattice, which is held. Forces were brought under 0.025 eV/Å. The charges from −2 to +2 were tried. The screened hybrid is a single point on HSE06's structure. It is r²SCAN with a share of exact exchange that follows the sheet's calculated screening, from 14% at short range to 100% at long range. Spin–orbit coupling is only in the values that name it, which are single points with any moment along the normal. Each listed charge's lowest state in the main cell was tested by our DFT code's search for lower electronic states. A charged cell is corrected to a lone defect by our own form of the dielectric-slab correction (after Komsa and others, Phys. Rev. X 4, 031044), with r²SCAN+rVV10's static polarisabilities and the far atoms' potentials.", "lab_check_and_known_error": "This kind missed its lab check for levels, sites and ionisation energies, and passed it for the type of doping. The levels were measured by tunnelling in Mo and W dichalcogenides on substrates, while these sheets are free, and are themselves uncertain by 0.1 to 0.35 eV. With spin–orbit shifts added, HSE06's one-electron levels missed 21 measured depths by 0.30 eV on average (14% of the gap, against a mark of 10%), mostly by being shallower, and ordered 87% of clearly different pairs rightly. Its charge transition levels missed 12 by 0.29 eV (15%), the screened hybrid's by 0.27 (14%), and both ordered only 55% rightly. HSE06 had the measured type of doping in 24 of 26 cases, and the site, shape or spin in 10 of 14, some of them measured on thicker crystals, and two hosts' ionisation energies missed by 3% on average. Before doubtful measurements were set aside those were 25 of 29, 10 of 15 and, for three hosts, 6%. No formation energy was checked against a measurement. In r²SCAN+rVV10, and mostly in Mo and W dichalcogenides, a cell about twice as large moved formation energies and levels by 0.02 eV on average (under 1% of the mean energy or gap), though a shallow carrier's can move by 0.2. In that functional VASP repeated 49 formation energies to 0.02 eV on average (0.7% of their mean size), and 99 levels to under 0.01 eV (0.3% of the gap). In 59 cases from across this kind, a search with three times the starts found an HSE06 state that was over 0.1 eV lower (4% of a typical gap) at 10 of 195 charges, by up to 0.85 eV, though at none in a Mo or W dichalcogenide.", "definitions": "A defect counts as named while its guests stay near their sites and no other atom leaves its own by most of a bond. Other defects of the same atoms, such as swaps, weren't searched in full. Charge transition levels are thermodynamic, between the lowest shapes and spins found at each charge, and include the weakly screened energy of charging a sheet in vacuum. Of the band gaps, only the screened hybrid's and G₀W₀'s have that energy too, so a level just beyond another method's edge (a negative depth) can be inside a free sheet's gap. The screened hybrid's depths can be a few tenths of an eV too large, as its gap is mostly wider than G₀W₀'s and lacks spin–orbit coupling. A substrate or a dielectric would narrow the gap, and make donors and acceptors shallower. A carrier spreads over the cell if its mean weight on the outer half of the atoms is over 60% of that on all. A charge that is only such a carrier isn't counted, and a method that doesn't hold a charge has no value for its levels. A defect that is positive at mid-gap acts as a donor, and one that is negative as an acceptor, while a neutral one may still be a deep trap. There two charges are given where a level lies within 0.1 eV, and a neutral defect's spread carrier counts as given up. The screening length is 2π times the in-plane polarisability. One-electron levels are Kohn–Sham eigenvalues above that method's valence band, aligned by the far atoms with no charge correction. They're among the ten bands on either side of the last filled one, less those that spread over the cell. Without spin or spin–orbit coupling each holds two electrons. HSE06's solid reservoirs have r²SCAN+rVV10's cells, which are scaled to its own minimum unless they hold layers, chains or molecules. In a limit that is rich in one of the host's elements, the monolayer sets the other's, and no further compound is considered. A method in which the monolayer is unstable against its elements has no such limits. Heights count from the bent sheet, and nearest atoms are in Å from the defect's middle, with z along the normal. Moments are Hirshfeld's. A small v is a vacancy.", "notes": ["In r²SCAN+rVV10 the level to the charge +2 lies well inside the valence band, and isn't listed.", "At the charge +1, r²SCAN+rVV10 didn't hold a further hole at the defect.", "At the charge -1, HSE06 didn't hold a further electron at the defect.", "At the charge -2, HSE06 didn't hold a further electron at the defect."], "host_values": {"lattice_constants_Å": {"HSE06": [4.039], "r²SCAN+rVV10": [4.007], "rev-vdW-DF2": [4.049]}, "bonds_in_HSE06_Å": {"In–Se": [2.65], "In–In": [2.8]}, "band_gap_eV": {"HSE06": 2.27, "screened hybrid": 3.18, "r²SCAN+rVV10": 2.07, "rev-vdW-DF2": 1.46, "r²SCAN+rVV10 with spin–orbit coupling": 2.05, "G₀W₀ from r²SCAN, on HSE06's structure": 3.02}, "valence_band_from_the_vacuum_eV": {"HSE06": -6.43, "screened hybrid": -6.95, "r²SCAN+rVV10": -6.27, "rev-vdW-DF2": -6.16, "r²SCAN+rVV10 with spin–orbit coupling": -6.24}, "static_screening_length_in_r²SCAN+rVV10_Å": 40.1, "carriers_trapped_by_the_perfect_sheet": {"about": "In the same cells and methods, the sheet with no defect was searched for a pair of holes or of electrons that traps itself, from joined atoms and broken bonds, and in HSE06 for a single carrier, from a few distortions. A positive depth means that they are lower trapped than in the band, and a negative one that the state is metastable. No barrier to trapping was calculated, and none of this was checked against a measurement.", "states": [{"carriers": "a hole", "structure_in_HSE06": "No bond is made or broken. The largest moment is 0.09 μB, on Se.", "transition": "(+1/0)", "above_the_valence_band_eV": {"HSE06": -0.24, "screened hybrid": 0.2}}, {"carriers": "two holes", "structure_in_HSE06": "One In lies 1.09 Å outwards from a site of In, with 3 Se at 2.52 Å. One In lies 1.09 Å outwards from a site of In, with 3 Se at 2.52 Å. Those two sites are 2.80 Å apart, one above the other.", "transition": "(+2/0)", "above_the_valence_band_eV": {"HSE06": -0.41, "screened hybrid": -0.05, "r²SCAN+rVV10": -0.74}}]}, "formation_energy_eV_per_formula_unit": {"HSE06": -1.29, "r²SCAN+rVV10": -1.2, "rev-vdW-DF2": -0.89}}, "formation_energy_when_neutral_eV": {"from O₂ gas and solid Se (P3_121)": {"HSE06": -1.26, "r²SCAN+rVV10": -2.06, "rev-vdW-DF2": -2.23}, "on the two limits": "They are lower bounds, since a guest's own compounds with the host's elements may form first, which can raise them by several eV.", "In-rich, with O from O₂ gas": {"HSE06": -3.84, "r²SCAN+rVV10": -4.45, "rev-vdW-DF2": -4.0}, "Se-rich, with O from O₂ gas": {"HSE06": -1.26, "r²SCAN+rVV10": -2.06, "rev-vdW-DF2": -2.23}}, "energy_to_part_it_into_its_two_neutral_defects_eV": {"HSE06": -0.09, "r²SCAN+rVV10": -0.08, "rev-vdW-DF2": -0.07}, "charge_with_the_Fermi_level_at_mid_gap": {"HSE06": "0", "screened hybrid": "0", "r²SCAN+rVV10": "0", "rev-vdW-DF2": "0"}, "charges_stable_within_the_gap": {"HSE06": [0], "screened hybrid": [0]}, "charge_transition_levels": [], "agreement_of_the_methods": "HSE06, r²SCAN+rVV10 and rev-vdW-DF2 agree on the sign of the formation energy from the elements, and span 0.97 eV, or 43% of the largest. HSE06, screened hybrid, r²SCAN+rVV10 and rev-vdW-DF2 agree on its charge at mid-gap.", "states": [{"charge": 0, "method": "HSE06", "net_spin_μB": 0, "structure": "One O lies 0.81 Å inwards and 0.15 Å sideways from a site of Se, with 3 In at 2.14 and 2.17 (×2) Å. One O lies 0.81 Å inwards and 0.15 Å sideways from a site of Se, with 3 In at 2.14 and 2.17 (×2) Å. The two sites are 4.04 Å apart, in one plane of atoms. The sheet bends by 0.2 Å across the cell. The O and the other O are 3.75 Å apart.", "Bader_charges_e": ["O -1.28", "O -1.28"], "one_electron_levels_in_the_gap_eV": {"HSE06": ["0.02 (×2): filled, 66% on Se, 34% on In"], "r²SCAN+rVV10 with spin–orbit coupling": []}, "nearest_atoms": ["O 0.94 -1.62 1.66", "O -0.94 1.62 1.66", "In 2.79 -0.68 1.16", "In 0.80 2.76 1.17", "In 0.96 -3.73 1.21", "In -2.75 2.70 1.22", "In -0.82 -0.48 1.11", "Se 2.79 1.61 2.49", "Se -2.80 -1.62 2.49", "Se 2.91 -5.07 2.51", "Se -2.93 5.05 2.52", "Se -0.93 -5.07 2.54", "Se -4.86 1.73 2.55", "Se 4.85 -1.73 2.52", "Se 0.93 5.07 2.52", "In -0.97 -0.56 -1.70", "In 0.97 2.89 -1.63", "In 2.99 -0.61 -1.64", "In -2.97 2.87 -1.58", "In 1.00 -4.01 -1.59"]}], "lowest_neutral_shapes_of_the_search": [{"method": "r²SCAN+rVV10, roughly, in the small cell", "above_the_lowest_eV": 0.0, "net_spin_μB": 0, "structure": "One O lies 0.73 Å inwards and 0.10 Å sideways from a site of Se, with 3 In at 2.15, 2.18 and 2.20 Å. One O lies 0.74 Å inwards and 0.10 Å sideways from a site of Se, with 3 In at 2.15, 2.18 and 2.20 Å. The two sites are 4.01 Å apart, in one plane of atoms. The O and the other O are 3.81 Å apart."}, {"method": "r²SCAN+rVV10, roughly, in the small cell", "above_the_lowest_eV": 1.14, "net_spin_μB": 0, "structure": "One O lies 0.69 Å inwards and 0.18 Å sideways from a site of Se, with 3 In at 2.08 and 2.15 (×2) Å. One O lies 1.82 Å from the sheet's middle plane, in a hollow, with 3 In at 2.07, 2.09 and 2.33 Å. A site of Se is empty, and around it In–In is 4.03, 4.50 and 4.68 Å, against 4.01 Å in the perfect sheet. The two sites are 4.01 Å apart, in one plane of atoms. Of the host's atoms, these have drawn together: In–In from 4.01 to 3.21 Å. The O and the other O are 2.77 Å apart."}], "run_times": ["r²SCAN+rVV10 single point in our DFT code (36 atoms): 12 s on 4 vCPUs (AMD EPYC).", "r²SCAN+rVV10 rough relaxations of the search, up to eight in turn, in our DFT code, 14 runs (36 atoms): 77 to 647 s each on 4 vCPUs (AMD EPYC 9755).", "relaxations with a learned potential, and not DFT (36 atoms): 5 s on one shared H100.", "r²SCAN+rVV10 single point in our DFT code, 3 runs (144 atoms): 93 to 229 s each on 16 vCPUs (AMD EPYC, AMD EPYC 9755).", "r²SCAN+rVV10 relaxation in our DFT code, 7 runs (144 atoms): 349 to 663 s each on 16 vCPUs (AMD EPYC 9755, Intel Xeon 6975P-C).", "r²SCAN+rVV10 relaxation in our DFT code, in which at least one calculation stopped for want of memory, 4 runs (144 atoms): 213 to 378 s each on 16 vCPUs (AMD EPYC 9755, Intel Xeon 6975P-C).", "r²SCAN+rVV10 relaxation in our DFT code, 4 runs (144 atoms): 24 to 97 s each on one H100.", "HSE06 single point in our DFT code (144 atoms): 19 s on one H100.", "HSE06 relaxation in our DFT code, 5 runs (144 atoms): 18 to 39 s each on one H100.", "HSE06 search for a lower electronic state in our DFT code (144 atoms): 81 s on one H100.", "r²SCAN+rVV10 search for a lower electronic state in our DFT code, in which at least one calculation stopped for want of memory (144 atoms): 546 s on 16 vCPUs (AMD EPYC 9755).", "r²SCAN+rVV10 search for a lower electronic state in our DFT code (144 atoms): 18 s on one H100.", "screened hybrid single point in our DFT code (144 atoms): 60 s on one H200.", "screened hybrid single point with a search for a lower electronic state in our DFT code (144 atoms): 103 s on one H100.", "rev-vdW-DF2 single point in our DFT code (144 atoms): 96 s on 16 vCPUs (AMD EPYC).", "rev-vdW-DF2 relaxation with a search for a lower electronic state in our DFT code (144 atoms): 219 s on 16 vCPUs (Intel Xeon 6975P-C).", "r²SCAN+rVV10 spin–orbit single point in our DFT code (144 atoms): 19 s on one H200.", "r²SCAN+rVV10 spin–orbit single point with a search for a lower electronic state in our DFT code (144 atoms): 25 s on one H100."]}